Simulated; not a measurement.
{"formula": "Bi2ZnSnO6", "space_group": "P2_1/c", "property": "orbital make-up of the electronic states", "method": {"name": "r²SCAN, with Löwdin's projections of the states", "program": "our DFT code", "known_error": "In our tests on 61 crystals, our DFT code and VASP agreed within 0.05 eV on a centre and 1 point on a share nine times in ten, but another choice of orbitals often changes a share by 10 to 60% of itself, and typically moves a centre by 0.1 eV, or by 0.3 for an early metal's d and 0.7 for a metal's p."}, "notes": ["Our DFT code projects the states on free atoms' orbitals, made orthogonal by Löwdin's method, and our own script averages over energy, so counts and shares are approximate.", "A shell's centre is the mean energy of the middle 80% of its filled states, over all its element's atoms, and its marks are the means around their 10% and 90% points. Its count includes its share of the bonds, so a formally empty shell has one too.", "What a shell has below the lowest energy that is counted, as in the 2s bands of N, O and F, is left out, so its count can be short.", "In our tests against measurement (in arXiv:1505.05245 and arXiv:2007.11150), r²SCAN put the d states of Zn and Cd 1.6 to 3.2 eV too high.", "Energies are from the valence-band top, and states are counted down to −12 eV, or −17 for Bi 6s, Zn 3d and Sn 5s. A shell may have gaps between its marks, so its centre is a mean and needn't be a level. Weight in a distant band can pull a mark far out, and the centre too.", "The shares of the highest filled and the lowest empty state are means over any states that are degenerate with them. Those within 0.3 eV can differ, since a flatter band nearby can outweigh that state.", "The rest of the states lies in shells that aren't named, such as most elements' outer s, or in no orbital, as between the atoms. Most metals' empty p shells aren't projected on, so their neighbours' counts and shares take in part of that weight.", "These states are calculated without spin–orbit coupling, which would split Bi 6p and Sn 5p.", "The remaining notes are on the crystal's structure and ground state.", "With spin–orbit coupling a gap in r²SCAN is usually too narrow, so it needn't be nearer the real one than the gap without."], "values": {"filled_shells": {"Bi 6s": {"electrons_per_atom": 1.8, "centre_eV": -8.23, "lower_mark_eV": -9.9, "upper_mark_eV": -0.4}, "Bi 6p": {"electrons_per_atom": 1.3, "centre_eV": -3.76, "lower_mark_eV": -5.5, "upper_mark_eV": -1.8}, "Zn 3d": {"electrons_per_atom": 9.9, "centre_eV": -4.76, "lower_mark_eV": -5.5, "upper_mark_eV": -2.9}, "Sn 5s": {"electrons_per_atom": 0.6, "centre_eV": -6.81, "lower_mark_eV": -7.5, "upper_mark_eV": -4.2}, "Sn 5p": {"electrons_per_atom": 0.9, "centre_eV": -4.4, "lower_mark_eV": -6.6, "upper_mark_eV": -2.1}, "O 2p": {"electrons_per_atom": 5.1, "centre_eV": -2.71, "lower_mark_eV": -5.8, "upper_mark_eV": -0.8}}, "shares_within_0.3_eV_of_the_valence_band_top_percent": {"O 2p": 77, "Bi 6s": 17, "Bi 6p": 2, "Zn 3d": 2, "the rest": 2}, "shares_within_0.3_eV_of_the_conduction_band_bottom_percent": {"Bi 6p": 49, "O 2p": 15, "Sn 5s": 11, "Sn 5p": 2, "Bi 6s": 2, "the rest": 21}, "shares_of_the_highest_filled_state_percent": {"O 2p": 78, "Bi 6s": 17, "Bi 6p": 1, "Zn 3d": 1, "the rest": 2}, "shares_of_the_lowest_empty_state_percent": {"Bi 6p": 36, "Sn 5s": 20, "O 2p": 10, "Bi 6s": 2, "Sn 5p": 2, "the rest": 31}}, "structure": {"cell": {"a": 5.516, "b": 5.886, "c": 9.616, "beta": 124.58}, "sites": [["Bi", "4e", 0.2416, 0.0473, 0.751], ["Zn", "2a", 0, 0, 0], ["Sn", "2d", 0.5, 0, 0.5], ["O", "4e", 0.1352, 0.183, 0.4501], ["O", "4e", 0.2743, 0.6958, 0.4482], ["O", "4e", 0.3656, 0.036, 0.2506]], "relaxed_in": "r²SCAN", "starting_structure": "a calculated one from the Alexandria database"}, "ground_state": {"method": "r²SCAN", "program": "our DFT code", "energy_above_hull_meV_per_atom": 72, "magnetic_order": "none"}, "notes_on_the_results": {"notes": ["The remaining notes are on the crystal's structure and ground state.", "Without spin–orbit coupling, a wide gap in r²SCAN of an oxide of Bi is typically within about 10% of the measured edge of absorption."]}, "run_times": {"this_property": ["Our DFT code, r²SCAN single point with density of states (20 atoms, 100 k-points, 700-point k-mesh for the density of states): 46 s on 16 vCPUs (AMD EPYC)."]}}